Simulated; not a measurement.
{"material": "amorphous SiO₂/largely crystalline HfO₂ with an oxide layer of 75% Ga and 25% W", "family": "dipole layers between amorphous silica and largely crystalline hafnia", "design": {"dopant": "W", "codopant": "Ga", "share": 75}, "added_cations_1e14_per_cm2": {"Ga": 5.44, "W": 1.81}, "method": "Learned potentials made this structure. NEP89 quenched the two films, and PET-MAD relaxed them, and then, with every mass set to 25 u, melted the middle of the stack at 5000 K, held it at 3200 K for 4.5 ps, cooled it to 1400 K in 9 ps and then to 100 K, and relaxed it. r²SCAN at 500 eV (PAW, Γ point, dipole correction) then relaxed it for up to 12 steps, towards 0.12 eV/Å. Atoms tagged 0 stayed where the potentials put them, and those tagged 2 moved as one body. The undoped stacks' and crystalline oxides' values were calculated beforehand in the DFT code, with the same PAW files. A threshold shift is the vacuum step of a blank, which is the same stack with a layer of HfO₂, less this stack's.", "check_against_measurements": "This method missed its check: for six elements, differences between mean shifts were 0.32 V off, where 0.25 was allowed and predicting no change gives 0.44. That supports a large change's direction, and not its size. The other quantities are unchecked. No measured shift was compared for Ga. No measured shift was compared for W.", "limits": "There is no silicon channel, gate metal or fixed charge, and the layer was put at the interface by hand. The potentials have no explicit long-range electrostatics. PET-MAD's energies favour large dipoles more than r²SCAN's do, so it probably exaggerates differences between layers. The slab's free faces can set its gap. The melt's height is fixed by an assumed volume for each oxide, which the added thickness mostly repeats.", "note": "This is one small glass. Its step scatters from glass to glass by 0.6 to 1.2 V, depending on the layer, so only the mean of many is a prediction. A state's shares are as the DFT code divides it among the atoms, and another division would give other shares.", "zero_of_the_shifts": "The blank only adds HfO₂ to HfO₂, which should shift nothing, yet its vacuum step lies 0.26 ± 0.05 V from that of the stack with no layer, for an unknown cause. So the zero of these shifts is unsure by about that much, and those from the blank were mostly more negative than the measured ones.", "threshold_shift_of_all_cells_V": {"mean": 0.185, "standard_error": 0.071, "cells": 127, "mean_from_the_stack_with_no_layer": 0.453}, "r2SCAN": {"vacuum_step_hafnia_less_silica_eV": -0.886, "slab_gap_eV": 2.723, "highest_filled_state_shares": {"O": 0.95, "Si": 0.0, "Hf": 0.05, "W": 0.0, "Ga": 0.0}, "lowest_empty_state_shares": {"O": 0.4, "Si": 0.01, "Hf": 0.01, "W": 0.53, "Ga": 0.05}, "threshold_shift_V": -0.79, "largest_force_left_eV_per_angstrom": 0.749, "dopants": {"Ga": {"effective_coordination_number": 3.98, "oxygen_bond_angstrom": 1.86, "share_of_its_oxygens_on_Si": 0.38, "share_of_its_oxygens_on_Hf": 0.54}, "W": {"effective_coordination_number": 4.54, "oxygen_bond_angstrom": 1.842, "share_of_its_oxygens_on_Si": 0.11, "share_of_its_oxygens_on_Hf": 0.33}}, "Si_O_Si_bridges": 42, "oxygens_on_one_Si": 12, "O_O_bonds": 0}, "structure_from_the_learned_potentials": {"cell_angstrom": [10.5, 10.5, 29.0], "elements": "O O O O Si O O Si Si Si O O Si O O O O Si Si O O O O O Si Si O Si O O O O O Si Si Si O Si Si Si Si O O O O O O Si O O O O O O O O O O Si Si Si O O Si O O Si O O O Si O O O Hf O O Hf O O O Hf O O Hf O Hf Hf O O O O Hf Hf Hf O O O Hf Hf O O O O O O O Hf Hf Hf Hf O O Hf Hf O O O O Hf O O Hf Hf O Hf O Hf O O O Hf O O O O O O Hf O O O O O W O O Ga O O O O O O W Ga O O Ga O O Ga O O Ga Ga O", "tags": "01001011111001110110111010011010100000000111001001101010000100000110111021211212122221222112111221122222221111111222111112112112121212122222121111111111111111111111111", "positions_angstrom": [[6.782, 2.084, 7.364], [8.961, 8.608, 10.627], [2.41, 1.189, 8.161], [6.141, 0.869, 5.124], [0.196, 3.528, 11.805], [6.708, 7.78, 6.392], [1.404, 5.51, 10.347], [10.325, 0.704, 11.369], [10.484, 5.156, 9.635], [4.461, 6.247, 12.917], [4.422, 4.231, 15.45], [4.824, 8.987, 5.245], [7.979, 6.825, 6.81], [3.696, 3.969, 10.133], [5.268, 8.964, 10.06], [10.16, 3.692, 10.29], [10.348, 5.186, 8.046], [2.401, 0.397, 9.604], [8.465, 7.377, 9.738], [9.706, 1.882, 7.766], [1.234, 0.889, 10.614], [1.986, 5.665, 16.371], [9.407, 6.16, 10.241], [5.014, 4.557, 7.561], [5.196, 10.47, 10.715], [10.426, 5.354, 6.43], [1.465, 5.712, 5.978], [0.442, 1.746, 16.065], [2.154, 9.347, 9.182], [2.702, 5.34, 8.256], [10.122, 2.059, 12.353], [10.083, 3.88, 5.874], [9.513, 6.276, 15.882], [9.359, 0.531, 8.6], [7.016, 2.098, 5.751], [4.957, 0.007, 5.852], [5.346, 5.989, 5.302], [6.513, 0.741, 8.221], [1.21, 9.049, 7.884], [5.143, 7.518, 5.912], [9.977, 2.309, 6.22], [6.976, 6.927, 10.101], [10.224, 10.054, 12.464], [9.987, 4.445, 12.94], [9.336, 6.486, 5.935], [7.905, 10.429, 8.239], [3.717, 0.569, 10.469], [2.366, 6.455, 7.129], [0.948, 1.643, 5.885], [5.194, 7.307, 11.986], [6.113, 0.949, 9.774], [7.331, 5.355, 7.0], [7.256, 5.079, 14.86], [8.602, 1.874, 5.411], [4.671, 2.268, 13.876], [1.222, 7.476, 7.674], [6.362, 3.542, 5.351], [3.753, 7.246, 6.775], [2.174, 0.802, 6.565], [5.488, 7.4, 10.396], [5.979, 4.816, 6.28], [10.334, 9.829, 8.159], [5.356, 10.391, 7.45], [4.13, 4.898, 8.877], [1.809, 9.721, 6.537], [1.802, 3.47, 11.892], [2.564, 4.67, 11.113], [3.577, 0.885, 5.744], [9.259, 0.846, 10.184], [4.63, 6.303, 9.573], [9.026, 9.909, 15.617], [8.545, 7.534, 8.13], [7.61, 5.558, 22.05], [0.377, 6.859, 18.097], [2.358, 6.677, 22.346], [4.221, 6.352, 17.48], [0.788, 4.403, 18.676], [9.36, 1.426, 22.347], [9.143, 9.242, 19.934], [7.608, 8.084, 21.857], [0.986, 9.733, 18.92], [4.108, 4.094, 23.446], [4.1, 2.837, 21.863], [5.859, 8.05, 23.809], [2.358, 1.428, 22.348], [0.716, 7.691, 12.918], [5.86, 6.676, 22.341], [4.108, 9.343, 23.444], [2.361, 5.243, 23.876], [9.45, 1.508, 20.119], [2.142, 6.792, 20.053], [0.606, 8.084, 21.86], [7.527, 8.051, 19.664], [3.861, 2.363, 16.264], [2.465, 5.5, 18.47], [5.862, 5.242, 23.87], [0.607, 2.834, 21.865], [7.734, 1.309, 18.065], [9.738, 0.043, 18.604], [5.86, 1.426, 22.346], [9.36, 2.799, 23.818], [2.356, 8.05, 23.816], [5.859, 10.49, 23.873], [2.36, 10.492, 23.874], [4.108, 0.311, 22.054], [7.608, 2.834, 21.862], [3.96, 4.816, 19.654], [1.148, 9.279, 13.967], [7.654, 2.742, 19.675], [9.368, 5.398, 18.6], [4.252, 2.745, 19.571], [2.804, 10.154, 13.497], [9.153, 9.366, 17.128], [0.609, 9.339, 23.445], [7.61, 9.338, 23.443], [9.36, 10.489, 23.874], [1.483, 8.443, 15.693], [0.183, 1.745, 17.683], [5.903, 6.922, 20.24], [6.175, 0.175, 17.134], [5.414, 4.889, 13.056], [7.61, 0.309, 22.056], [0.554, 8.036, 19.782], [5.628, 5.718, 18.73], [9.358, 8.047, 23.812], [0.53, 2.793, 19.769], [8.466, 3.794, 17.781], [7.611, 4.092, 23.442], [5.926, 1.71, 20.275], [9.358, 5.241, 23.872], [2.354, 2.009, 20.117], [0.61, 4.091, 23.449], [1.945, 2.054, 15.653], [5.858, 2.802, 23.814], [4.784, 0.352, 15.587], [0.61, 0.308, 22.055], [0.611, 5.556, 22.056], [2.358, 2.801, 23.819], [9.361, 6.675, 22.343], [4.1, 8.086, 21.86], [9.24, 4.057, 20.116], [4.108, 5.56, 22.055], [9.346, 6.78, 20.184], [6.906, 7.767, 15.539], [5.888, 3.553, 14.227], [9.226, 8.729, 14.557], [6.484, 9.244, 18.432], [9.585, 8.141, 12.276], [10.449, 0.329, 15.343], [7.369, 2.811, 13.446], [4.152, 6.896, 14.338], [7.747, 0.424, 15.637], [3.219, 3.436, 17.796], [6.343, 2.748, 15.929], [8.064, 6.726, 14.797], [0.678, 6.985, 16.24], [7.562, 6.445, 18.327], [3.155, 5.669, 12.201], [9.113, 3.111, 13.756], [8.243, 7.001, 13.023], [5.543, 0.016, 12.287], [8.046, 2.498, 16.591], [6.126, 3.825, 18.949], [4.751, 1.422, 17.9], [4.469, 0.256, 13.733], [3.686, 5.925, 15.747], [9.648, 2.715, 15.487]]}, "structure_after_r2SCAN": {"cell_angstrom": [10.5, 10.5, 29.0], "elements": "O O O O Si O O Si Si Si O O Si O O O O Si Si O O O O O Si Si O Si O O O O O Si Si Si O Si Si Si Si O O O O O O Si O O O O O O O O O O Si Si Si O O Si O O Si O O O Si O O O Hf O O Hf O O O Hf O O Hf O Hf Hf O O O O Hf Hf Hf O O O Hf Hf O O O O O O O Hf Hf Hf Hf O O Hf Hf O O O O Hf O O Hf Hf O Hf O Hf O O O Hf O O O O O O Hf O O O O O W O O Ga O O O O O O W Ga O O Ga O O Ga O O Ga Ga O", "tags": "01001011111001110110111010011010100000000111001001101010000100000110111021211212122221222112111221122222221111111222111112112112121212122222121111111111111111111111111", "positions_angstrom": [[6.782, 2.084, 7.364], [8.651, 8.58, 10.77], [2.41, 1.189, 8.161], [6.141, 0.869, 5.124], [0.212, 3.506, 11.808], [6.708, 7.78, 6.392], [1.444, 5.456, 10.332], [10.411, 0.665, 11.357], [10.504, 5.18, 9.64], [4.529, 6.068, 12.894], [4.306, 3.871, 15.32], [4.824, 8.987, 5.245], [7.979, 6.825, 6.81], [3.722, 3.921, 10.098], [5.383, 8.857, 10.003], [10.1, 3.75, 10.332], [10.348, 5.186, 8.046], [2.444, 0.373, 9.595], [8.423, 7.361, 9.747], [9.706, 1.882, 7.766], [1.305, 0.925, 10.595], [1.947, 5.322, 16.325], [9.525, 6.284, 10.236], [5.014, 4.557, 7.561], [5.27, 10.353, 10.663], [10.426, 5.354, 6.43], [1.465, 5.712, 5.978], [0.594, 1.386, 16.048], [2.152, 9.333, 9.178], [2.702, 5.34, 8.256], [10.152, 2.014, 12.328], [10.083, 3.88, 5.874], [9.352, 6.16, 15.632], [9.359, 0.531, 8.6], [7.016, 2.098, 5.751], [4.957, 0.007, 5.852], [5.346, 5.989, 5.302], [6.513, 0.741, 8.221], [1.21, 9.049, 7.884], [5.143, 7.518, 5.912], [9.977, 2.309, 6.22], [6.979, 6.711, 10.022], [10.378, 9.977, 12.395], [10.133, 4.374, 13.039], [9.336, 6.486, 5.935], [7.905, 10.429, 8.239], [3.777, 0.44, 10.452], [2.366, 6.455, 7.129], [0.948, 1.643, 5.885], [5.248, 7.173, 11.988], [6.131, 0.923, 9.774], [7.331, 5.355, 7.0], [6.763, 5.268, 15.128], [8.602, 1.874, 5.411], [4.902, 1.983, 13.725], [1.222, 7.476, 7.674], [6.362, 3.542, 5.351], [3.753, 7.246, 6.775], [2.174, 0.802, 6.565], [5.539, 7.298, 10.396], [5.979, 4.816, 6.28], [10.334, 9.829, 8.159], [5.356, 10.391, 7.45], [4.13, 4.898, 8.877], [1.809, 9.721, 6.537], [1.819, 3.386, 11.829], [2.587, 4.597, 11.089], [3.577, 0.885, 5.744], [9.321, 0.801, 10.188], [4.588, 6.293, 9.576], [9.104, 9.756, 15.399], [8.545, 7.534, 8.13], [7.604, 4.958, 21.992], [0.178, 6.376, 17.98], [2.352, 6.077, 22.289], [4.241, 5.818, 17.434], [0.802, 3.867, 18.619], [9.354, 0.825, 22.29], [9.145, 8.639, 19.748], [7.602, 7.484, 21.8], [1.0, 9.131, 18.823], [4.102, 3.493, 23.389], [4.094, 2.236, 21.806], [5.852, 7.449, 23.752], [2.352, 0.828, 22.29], [0.572, 7.494, 12.724], [5.854, 6.075, 22.284], [4.101, 8.742, 23.387], [2.355, 4.643, 23.819], [9.477, 0.908, 20.038], [2.104, 6.195, 19.938], [0.599, 7.483, 21.803], [7.51, 7.45, 19.633], [4.064, 1.875, 16.212], [2.51, 4.918, 18.396], [5.855, 4.641, 23.812], [0.6, 2.234, 21.808], [7.704, 0.72, 17.972], [9.788, -0.501, 18.5], [5.853, 0.826, 22.289], [9.353, 2.198, 23.76], [2.35, 7.45, 23.758], [5.852, 9.89, 23.815], [2.353, 9.892, 23.816], [4.102, -0.289, 21.997], [7.602, 2.234, 21.805], [3.971, 4.244, 19.6], [1.204, 8.983, 13.803], [7.646, 2.103, 19.614], [9.35, 4.806, 18.587], [4.278, 2.146, 19.507], [2.943, 9.739, 13.383], [9.164, 9.09, 16.861], [0.602, 8.739, 23.387], [7.603, 8.738, 23.386], [9.353, 9.888, 23.817], [1.376, 8.047, 15.516], [0.293, 1.217, 17.658], [5.897, 6.298, 20.185], [6.275, -0.523, 17.012], [5.436, 4.677, 12.968], [7.603, -0.291, 21.998], [0.528, 7.454, 19.708], [5.641, 5.121, 18.665], [9.352, 7.447, 23.755], [0.537, 2.238, 19.706], [8.484, 3.213, 17.715], [7.604, 3.492, 23.385], [5.928, 1.102, 20.222], [9.352, 4.641, 23.814], [2.359, 1.452, 20.044], [0.603, 3.49, 23.392], [2.11, 1.614, 15.635], [5.851, 2.201, 23.757], [4.918, -0.023, 15.448], [0.603, -0.293, 21.997], [0.605, 4.956, 21.998], [2.351, 2.2, 23.762], [9.354, 6.075, 22.285], [4.094, 7.486, 21.803], [9.237, 3.45, 20.072], [4.102, 4.96, 21.998], [9.335, 6.18, 20.161], [6.878, 8.107, 15.666], [5.871, 3.395, 14.237], [9.125, 8.646, 14.263], [6.481, 8.667, 18.448], [9.373, 8.055, 12.37], [10.58, 0.039, 15.205], [7.578, 2.936, 13.735], [4.228, 6.636, 14.358], [7.877, 0.342, 15.466], [3.323, 2.888, 17.737], [6.257, 2.574, 15.98], [7.769, 6.745, 14.897], [0.59, 6.617, 16.17], [7.562, 5.88, 18.263], [3.177, 5.579, 12.192], [9.371, 2.99, 13.888], [7.974, 6.799, 13.12], [5.674, -0.188, 12.211], [7.972, 1.991, 16.485], [6.157, 3.249, 18.955], [4.864, 0.817, 17.8], [4.578, -0.082, 13.634], [3.647, 5.583, 15.68], [9.865, 2.429, 15.546]]}, "run_times": ["melt and quench of 2 cells with the learned potential PET-MAD, 64 runs (167 atoms): 2,090 to 6,713 s each on 4 vCPUs (AMD EPYC, Intel Xeon).", "r²SCAN relaxation, 127 runs (167 atoms): 114 to 1,337 s each on 16 vCPUs (AMD EPYC, Intel Xeon).", "HSE06 single point, 4 runs (167 atoms): 432 to 1,443 s each on 16 vCPUs (AMD EPYC, Intel Xeon)."]}